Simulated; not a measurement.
{"formula": "CaSi(BO3)2", "space_group": "R-3", "property": "point defect", "of": {"defect": "Ca vacancy"}, "method": {"name": "DD-RSH-CAM supercell at one k-point, with the atoms held where r²SCAN left them after a search in PBEsol, and corrected for its size", "program": "VASP 6.6.1, with our DFT code for the band gap and the permittivities, and pydefect 0.10.1 for the correction"}, "notes": ["Charges from +4 to −2 were calculated, in a supercell of 110 atoms whose images lie 10.6 Å apart. There, at one mean-value k-point, away from Γ, VASP relaxed 38 defect structures with PBEsol, and then, with r²SCAN, the best at each charge that the defect held. A relaxation stops, often at its first step in the second functional, once it is predicted to gain under 4 meV more in the first or 8 meV in the second, and that gain is counted. One that runs out of steps may have up to 50 meV left. The size correction (after Kumagai and Oba) uses a static permittivity of 7.3 to 9.0 by axis.", "Only the nearest neighbours are listed, so longer bonds may be left out.", "The remaining notes are on the crystal's structure and ground state.", "The gap in r²SCAN is typically 20 to 30% too narrow, by our tests."], "caution": "Some of these results are doubtful; see the notes after them.", "values": {"host_band_gap_eV": 10.26, "stable_charges": null, "transition_levels": [{"charges": "+3/+1", "above_valence_band_eV": null, "below_conduction_band_eV": null}, {"charges": "+1/0", "above_valence_band_eV": 2.91, "below_conduction_band_eV": 7.36}, {"charges": "0/-1", "above_valence_band_eV": 3.01, "below_conduction_band_eV": 7.25}, {"charges": "-1/-2", "above_valence_band_eV": 3.24, "below_conduction_band_eV": 7.02}]}, "structure": {"cell": {"a": 4.616, "c": 15.314}, "sites": [["Ca", "3a", 0, 0, 0], ["Si", "3b", 0, 0, 0.5], ["B", "6c", 0, 0, 0.2307], ["O", "18f", 0.0102, 0.4048, 0.9016]], "relaxed_in": "r²SCAN", "starting_structure": "a calculated one from the Open Quantum Materials Database"}, "ground_state": {"method": "r²SCAN", "program": "our DFT code", "energy_above_hull_meV_per_atom": 68, "magnetic_order": "none"}, "notes_on_the_results": {"notes": ["VASP then ran DD-RSH-CAM on eight of the defect's structures and on the perfect cell, with the atoms held. Those are the states that were stable in r²SCAN or might become so, and the hybrid hasn't tested any other charge. The valence-band top is the perfect cell's highest level, moved by r²SCAN's step from its k-point to the true top, and the gap of 10.3 eV is DD-RSH-CAM's by our DFT code. DD-RSH-CAM's share of exact exchange falls from 100% at short range to 34% at long range, which is the inverse of the crystal's electronic permittivity, and is half way between at 0.3 Å.", "The study in r²SCAN has these doubts. The closed shell at a charge of +2 came out unstable beside a stable open one, from whose structure it wasn't started. So a lower form or spin of it may have been missed, and its energy and levels aren't settled. By this method a hole also traps itself in the perfect crystal, by 0.94 eV, so no more than the rest of its depth binds it to the defect. The hybrid ran only on its structures, so a level beside a charge of +2 isn't settled here either.", "As the Fermi level rises through the gap, the defect's charge seems to go from +3 to +1, then 0, then −1, then −2. (+3/+1) isn't settled, and came out 2.39 eV above the valence-band top and 7.87 eV below the conduction-band bottom. It takes more than one electron at once, but there the charge +2 lies 0.02 eV higher, so near that a negative U isn't shown. (+1/0) lies 2.91 eV above the valence-band top and 7.36 eV below the conduction-band bottom. (0/−1) lies 3.01 eV above the valence-band top and 7.25 eV below the conduction-band bottom. (−1/−2) lies 3.24 eV above the valence-band top and 7.02 eV below the conduction-band bottom.", "Counting from the valence-band top, the study from r²SCAN's energies, in HSE06's gap of 7.9 eV, has (+4/+3) at 0.24 eV; (+3/−1) unsettled at 1.10 eV; (−1/−2) at 2.47 eV. That puts (+4/+3) 7.61 eV and (−1/−2) 5.38 eV below HSE06's conduction-band bottom. That study's energy at a charge of −1 isn't plain r²SCAN's, whose self-interaction tends to spread a carrier. The trapped hole's energy is taken from its orbital, as calculated in the same structure without that carrier. Not all of that study's levels are settled.", "At a charge of −2, its 6 nearest O (at first 2.38 Å away) move about 0.05 Å outwards. At a charge of −1, with one unpaired electron and 81% of the atoms' spin on one O, its 6 nearest O (at first 2.38 Å away) move about 0.05 Å outwards. At a charge of 0, one O atom nearby moves 2.1 Å towards the site, and then has 1 B at 1.34 Å and 1 Si at 1.82 Å, while one other O atom moves 2.0 Å, and two O have formed a bond of 1.46 Å. At a charge of +1, with one unpaired electron and 88% of the atoms' spin on one O, one O atom nearby moves 2.3 Å, into the empty site, and then has 1 O at 1.37 Å. At a charge of +3, with one unpaired electron and 92% of the atoms' spin on three O, one O atom nearby moves 2.0 Å, into the empty site, and then has 1 O at 1.18 Å, while one other O atom moves 1.7 Å towards the site.", "At a charge of +4, DD-RSH-CAM leaves a force of 3.6 eV/Å, net of any in the perfect cell, on an atom of a localised state that misses being stable by 0.07 eV, so that state might gain up to some tenths of an eV by relaxing. With self-interaction taken out, the study in r²SCAN traps a hole 2.47 eV from the valence-band top, at a charge of −1. Methods can differ by half an eV or more on such a carrier, even on one structure.", "At a charge of +4 and +2 at least one starting structure didn't settle, or rearranged the whole cell, and is left out. At a charge of 0 or above, the vacancy's holes can bond the anions around it in many ways. So further starting structures brought those anions together, or moved one towards the empty site. The most promising new structures, if any, were also relaxed in r²SCAN, and count where it finds them clearly lower. A still lower one isn't ruled out.", "The charges 0 and −1 are stable by 0.12 eV at most, which is within this method's error, so they may not all be stable. In the study in r²SCAN, the last hole at a charge of +1 is bound hardly more deeply, if at all, than one that traps itself in the perfect crystal, which gains 0.94 eV with its self-interaction avoided. So it may belong or pass to the host, and that charge may not be stable. In our tests on nine oxides of Zn, Cd or main-group metals, DD-RSH-CAM's gap was always wider than the measured one, by 0.7 eV on average. So this gap may be too wide, and levels may lie nearer one edge or both than is given."], "on_the_method": {"known_error": "This sort of defect wasn't checked systematically, but donors' levels deeper than 0.1 eV were 0.4 eV from measured ones on average, and anion vacancies' 0.2 eV."}}, "run_times": {"this_property": ["Our DFT code, r²SCAN DFPT permittivity and Born charges with their ground state (10 atoms, 100 k-points, further k-points of its own for the field's response): 7 s on 16 vCPUs (Intel Xeon).", "Our DFT code, RPA@r²SCAN dielectric matrix at one q-point with its ground state (10 atoms, 9 k-points, 846 empty bands, 150 eV screening cutoff): 16 s on 4 vCPUs (Intel Xeon).", "Our DFT code, DD-RSH-CAM single point (10 atoms, 4×4×4 k-mesh): 10 s on 16 vCPUs (Intel Xeon).", "Our DFT code, DD-RSH-CAM's screened stand-in single point with band energies (10 atoms, 4×4×4 k-mesh, bands at 2 k-points): 19 s on 16 vCPUs (Intel Xeon).", "Our DFT code, r²SCAN single point (10 atoms, 100 k-points): 5 s on 4 vCPUs (AMD EPYC).", "Our DFT code, HSE06 single point with band energies (10 atoms, 4×4×4 k-mesh, bands at 2 k-points): 29 s on 16 vCPUs (AMD EPYC).", "Our DFT code, r²SCAN single point with band energies (10 atoms, 200 k-points, bands at 4 k-points): 9 s on 4 vCPUs (AMD EPYC).", "Our DFT code, r²SCAN DFPT Γ-point phonons, permittivity and Born charges with their ground state (10 atoms, 100 k-points, further k-points of its own for the field's response): 13 s on 16 vCPUs (AMD EPYC).", "pydefect, finite-size charge corrections, 50 runs: 2 to 7 s each on 4 vCPUs, summing to 2.0 min.", "Its runs, timed or not, include those on the perfect crystal, and the semilocal search for the defect's structures."]}}